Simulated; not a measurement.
{"formula": "BaZrO3", "space_group": "Pm-3m", "property": "the gap and the moments in a hybrid functional", "method": {"name": "a hybrid functional, starting from the crystal as relaxed in r²SCAN", "program": "dft", "settings": {"hybrid": "r2SCAN0"}, "run_in": "r²SCAN0", "as_run": ["The DFT code calculated the crystal as relaxed in r²SCAN, with no atom moved, in r²SCAN0, which has 25% exact exchange at every range, with the rest of exchange and correlation from r²SCAN."], "in_general": "Bands and any moments are made self-consistent in the hybrid from the ground state's magnetic order, with atoms held and without spin–orbit coupling. The less a crystal screens, the more exact exchange it needs. In our tests against 125 nonmagnetic solids' measured gaps, HSE06 was mostly nearer where PBE0 gave under 5 eV, which averaged 0.5 too wide. PBE0 was nearer above. Beyond 6.5 eV both fell short. The DFT code gives the levels and the moments, and our own scripts find the band edges among them."}, "notes": ["The DFT code calculated the crystal as relaxed in r²SCAN, with no atom moved, in r²SCAN0, which has 25% exact exchange at every range, with the rest of exchange and correlation from r²SCAN."], "structure": {"cell": {"a": 4.205}, "sites": [["Ba", "1a", 0, 0, 0], ["Zr", "1b", 0.5, 0.5, 0.5], ["O", "3c", 0, 0.5, 0.5]], "relaxed_in": "r²SCAN", "starting_structure": "a measured one from the Crystallography Open Database"}, "values": {"band_gap_by_r²SCAN0_in_eV": 5.83}, "notes_on_the_results": {"notes": ["Band gap (r²SCAN0): 5.83 eV, indirect, from R to Γ. The least direct gap is 6.11 eV, at Γ. r²SCAN's own gap is 3.73 eV, and its least direct gap is 3.96 eV."]}, "run_times": {"this_calculation": ["r²SCAN0 single point with band energies (5 atoms, 5×5×5 k-mesh, bands at 3 k-points): 9 s on 16 vCPUs (AMD EPYC)."]}}